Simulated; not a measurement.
{"formula": "Ti5Bi", "space_group": "Cmmm", "property": "electric field gradients and quadrupole couplings", "method": {"name": "r²SCAN", "program": "dft", "known_error": "In our tests on 74 crystals, none a known magnet or with a U, 83 quadrupole couplings lay typically 10% from the measured ones, but small ones can be far off, and in four salts with nearly degenerate d orbitals Fe's Mössbauer splittings were mostly 1.6 to 3 times too large."}, "notes": ["The gradients are for atoms at rest. Vzz is the tensor's principal value of largest size. A coupling is the size of eQVzz/h, for the isotope's tabulated quadrupole moment Q (Stone, IAEA, INDC(NDS)-0833, 2021, and for Bi arXiv:2503.19488). A site's number counts its element's sites in the structure's order. The gradients are calculated with harder PAW data than usual, which can change the gradients at elements other than Bi by about a tenth.", "Spin–orbit coupling is left out, which can move the gradients at and beside Bi. In our tests it moved some heavy elements' by next to nothing, and Bi's in Bi₂Se₃ by over half.", "The gradients are those of the magnetic state, whose order, uneven filling of the orbitals or slight distortion can give a site a gradient or an asymmetry that the structure's symmetry forbids. Where it makes a site's atoms differ, the largest is given. An NQR line leaves out the hyperfine field of that order, which would split it.", "The remaining notes are on the crystal's structure and ground state.", "r²SCAN can give a metal moments that are too large, or that the real one lacks, and can choose the wrong order."], "caution": "Some of these results are doubtful; see the notes after them.", "structure": {"cell": {"a": 4.15, "b": 13.269, "c": 4.045}, "sites": [["Ti", "2a", 0, 0, 0], ["Ti", "4i", 0, 0.3243, 0], ["Ti", "4j", 0, 0.1764, 0.5], ["Bi", "2c", 0.5, 0, 0.5]], "relaxed_in": "r²SCAN", "starting_structure": "a calculated one from the Alexandria database"}, "values": {"sites": {"Ti1": {"Vzz_1e21_V_per_m2": -6.66, "asymmetry": 0.02, "isotope": "49Ti", "quadrupole_coupling_size_MHz": 39.8, "highest_NQR_line_MHz": 8.53}, "Ti2": {"Vzz_1e21_V_per_m2": -2.56, "asymmetry": 0.16, "isotope": "49Ti", "quadrupole_coupling_size_MHz": 15.3, "highest_NQR_line_MHz": 3.26}, "Ti3": {"Vzz_1e21_V_per_m2": 1.91, "asymmetry": 0.56, "isotope": "49Ti", "quadrupole_coupling_size_MHz": 11.4, "highest_NQR_line_MHz": 2.36}, "Bi": {"Vzz_1e21_V_per_m2": 18.6, "asymmetry": 0.02, "Vzz_axis": "along b", "isotope": "209Bi", "quadrupole_coupling_size_MHz": 190, "highest_NQR_line_MHz": 31.6}}}, "ground_state": {"method": "r²SCAN", "program": "dft", "energy_above_hull_meV_per_atom": 19, "magnetic_order": "antiferromagnetic"}, "notes_on_the_results": {"notes": ["By Löwdin's projections, Bi's p orbital along the axis of Vzz holds 1.32 electrons, and the two across it 1.34 each on average. These counts move charge from anions to cations, so they compare only between sites with like neighbours, and to about 0.03 electron. In our tests an imbalance of under 0.2 electron followed the gradient poorly.", "At Ti1, Ti2 and Ti3, a coarser mesh of k-points may change the gradient by up to a quarter, or by 0.04 × 10²¹ V/m² where it is small."]}, "run_times": {"this_property": ["r²SCAN single point with electric field gradients, 2 runs (12 atoms, spin-polarised, 800 eV cutoff): 98 s (360 k-points) and 3.5 min (864 k-points) on 16 vCPUs (AMD EPYC).", "r²SCAN single point (12 atoms, 360 k-points, spin-polarised): 48 s on 16 vCPUs (AMD EPYC).", "Together these used 95 vCPU-minutes."]}}